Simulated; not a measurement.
{"formula": "Y3CoSi2", "space_group": "Pnma", "property": "orbital make-up of the electronic states", "method": {"name": "r²SCAN, with Löwdin's projections of the states", "program": "our DFT code", "known_error": "In our tests on 61 crystals, our DFT code and VASP agreed within 0.05 eV on a centre and 1 point on a share nine times in ten, but another choice of orbitals often changes a share by 10 to 60% of itself, and typically moves a centre by 0.1 eV, or by 0.3 for an early metal's d and 0.7 for a metal's p."}, "notes": ["Our DFT code projects the states on free atoms' orbitals, made orthogonal by Löwdin's method, and our own script averages over energy, so counts and shares are approximate.", "A shell's centre is the mean energy of the middle 80% of its filled states, over all its element's atoms, and its marks are the means around their 10% and 90% points. Its count includes its share of the bonds, so a formally empty shell has one too.", "Energies are from the Fermi level, and states are counted down to −12 eV, or −17 for Y 4d and Si 3p. A shell may have gaps between its marks, so its centre is a mean and needn't be a level. Weight in a distant band can pull a mark far out, and the centre too.", "Densities of states are of both spins, and are converged to about 5%, except beside narrow peaks and in dips. Those at the Fermi level are averaged over about 0.1 eV, so beside a steep edge they take in its tail.", "The rest of the states lies in shells that aren't named, such as most elements' outer s, or in no orbital, as between the atoms. Most metals' empty p shells aren't projected on, so their neighbours' counts and shares take in part of that weight.", "The d shell of Y is wide enough to take in part of the neighbours' states, so its weight in the filled states and at the Fermi level can be too high.", "The remaining notes are on the crystal's structure and ground state.", "r²SCAN puts the magnetic metals Cr, Fe and Co too low in energy beside many of their compounds, so one that has been made can seem unstable, most of all where that element is among its competing phases.", "r²SCAN can give a metal moments that are too large, or that the real one lacks, and can choose the wrong order."], "structure": {"cell": {"a": 11.327, "b": 4.104, "c": 11.295}, "sites": [["Y", "4c", 0.0611, 0.25, 0.1207], ["Y", "4c", 0.2131, 0.25, 0.8015], ["Y", "4c", 0.3842, 0.25, 0.0582], ["Co", "4c", 0.1292, 0.25, 0.3578], ["Si", "4c", 0.2985, 0.25, 0.4889], ["Si", "4c", 0.4703, 0.25, 0.8137]], "relaxed_in": "r²SCAN", "starting_structure": "a calculated one from the Alexandria database"}, "values": {"filled_shells": {"Y 4d": {"electrons_per_atom": 2.1, "centre_eV": -1.95, "lower_mark_eV": -5.9, "upper_mark_eV": -0.4}, "Co 3d": {"electrons_per_atom": 7.9, "centre_eV": -1.8, "lower_mark_eV": -3.1, "upper_mark_eV": -0.6}, "Si 3p": {"electrons_per_atom": 3.2, "centre_eV": -2.24, "lower_mark_eV": -3.9, "upper_mark_eV": -0.7}}, "states_at_the_fermi_level_per_eV_per_atom": 0.5, "mean_states_per_eV_per_atom_in_ranges_from_the_fermi_level": {"−1.5 to 0 eV": 0.93, "−0.3 to 0 eV": 0.57, "0 to 0.3 eV": 0.5, "0 to 1.5 eV": 0.67}, "shares_at_the_fermi_level_percent": {"Y 4d": 45, "Co 3d": 31, "Si 3p": 16, "the rest": 8}, "states_at_the_fermi_level_per_eV_per_atom_of_its_element": {"Y 4d": 0.45, "Co 3d": 0.93, "Si 3p": 0.23}}, "ground_state": {"method": "r²SCAN", "program": "our DFT code", "energy_above_hull_meV_per_atom": 13, "magnetic_order": "ferrimagnetic"}, "notes_on_the_results": {"notes": ["Within 1.5 eV of the Fermi level the density of states, per eV and atom and averaged over about 0.1 eV, is highest (1.20) at −0.75 eV. Within 1.5 eV of the Fermi level it is lowest (0.45) at +0.10 eV."]}, "run_times": {"this_property": ["Our DFT code, r²SCAN single point with density of states (24 atoms, 144 k-points, 576-point k-mesh for the density of states, spin-polarised): 4.3 min on 16 vCPUs (AMD EPYC)."]}}